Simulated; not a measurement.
{"material": "Eu on GaAs(001)", "family": "semiconductors under one contact", "design": {"semiconductor": "GaAs", "face": "(001)", "contact": "Eu"}, "name": "Eu on GaAs(001)", "semiconductor": "GaAs", "semiconductor_face": "(001)", "contact": "Eu", "contact_structure": "bcc", "contact_space_group": "Im-3m", "spin": "collinear, started from parallel moments", "terminating_element": null, "segregated_element": null, "method": "Periodic cells of alternating semiconductor and contact, each with two interfaces and its own orientation of the contact, which takes the strain. The learned potential PET-MAD chose each cell's endings and arrangement. Our DFT code then relaxed all but the semiconductor's middle in r²SCAN (PAW, 480 eV). A barrier joins r²SCAN's Fermi level to the bulk's HSE06 band edges through the electrostatic potential in that middle, with spin–orbit coupling in the valence edge. It and the interface energy are means of the cell's two interfaces. The interface energy is against the bulk semiconductor and the strained contact, whose strain energy is r²SCAN's, at the chemical potentials given, which are in the middle of any range that is left free, and against the pure element for any added atoms. What any stress in that crystal adds to their difference is taken out. The comparison with measurements doesn't test that strain energy. The interface energy with no reservoir has each cell at the potentials that favour it least, of those that the two crystals allow. A relaxation has settled once its forces are under 0.12 eV/Å and the next step promises under 0.03 eV, or once they are under 0.35 eV/Å and two steps have gained under 0.03 eV.", "check_against_measurements": {"summary": "The calculated electron barriers were compared with 84 published values, for cleanly laid metals and a few silicides on 16 semiconductors, and their difference between two semiconductors under one contact was 0.42 eV off (root mean square), or 0.38 eV without two partly finished cases. Diamond, SiC, GaN and ZnO were then set aside, as their barriers had been 0.6 to 1.2 eV off in separate checks of changing the contact, and on the other eleven it was 0.30 eV off, against 0.58 eV for predicting none, with barriers that were 0.16 eV too low on average, and nearly 0.4 eV on ZnS, ZnTe and CdTe. The difference between two contacts on one III–V crystal was worse than predicting none, and so was that between two nitrides or other such compounds on Si or Ge. On Ge, counting a later comparison, six of the seven contacts that were calculated under 0.35 eV measure 0.49 to 0.60. The ordered alloys, InAs, GaSb, AlSb, AlP, BP, BAs, BeTe, CdSe, the polar faces of CdS, compound contacts on any of these but Si and Ge, hole barriers, interface energies and the effect of changing the face are unchecked.", "properties": {"electron barrier": {"bar": "missed, with an error in a change of 0.42 eV, against a bar of 0.40 and 1.50 for predicting no change, once two partly finished cases are counted", "least_change_taken_as_resolved": "0.45 eV"}}, "failed": {"a barrier's change between two contacts on one III–V crystal": "an error in a change of 0.22 eV, against a bar of 0.40 and 0.17 for predicting no change", "a barrier's change between two nitrides or other such compounds on Si or Ge": "an error in a change of 0.36 eV, against a bar of 0.40 and 0.26 for predicting no change"}}, "notes": ["arsenic's chemical potential is against its layers as r²SCAN relaxed them, which lie much further apart than in grey arsenic", "every interface is clean and at 0 K; the search lets the outer 3 to 4 Å of each crystal mix, which for a reactive metal can take up most or all of the contact, as that may be only 11 Å thick", "the search is short and can miss the lowest arrangement, and the barriers have no image lowering or band bending", "the k-mesh is shifted to leave out the zone's centre, so states at a band's very edge aren't sampled; a negative barrier means that the Fermi level lies in the band, and its size is rough", "VASP supplied the band edges' small steps from the k-mesh to the true extrema, and the spin–orbit shift", "the learned potential was given Sr in place of Eu"], "caution": "Some of these results are doubtful; see the notes after them.", "electron_barrier_eV": 0.37, "hole_barrier_eV": 0.85, "hse06_band_gap_eV": 1.23, "interface_energy_J_per_m2": -2.9, "interface_energy_with_no_reservoir_J_per_m2": -2.68, "values_are": "means over the cells", "cells_without_a_result": 0, "barrier_standard_error_eV": 0.14, "barrier_standard_error_is": "from the difference between a cell's two interfaces", "chemical_potentials_against_the_elements_eV": {"Ga": -0.45, "As": -0.45, "Eu": 0.0}, "cells": [{"contact_face": "(100)", "contact_strains_percent": [0.8, 0.8], "area_angstrom2": 80.4, "formula": "As45Eu25Ga40", "electron_barrier_eV": 0.37, "hole_barrier_eV": 0.85, "interface_energy_J_per_m2": -2.9, "rough_electron_barriers_at_the_semiconductors_upper_and_lower_faces_from_the_field_in_its_middle_eV": [0.52, 0.23], "depth_of_the_deepest_atom_whose_bonding_differs_from_the_bulks_angstrom": 4.3, "k_mesh": [4, 4, 1], "largest_force_eV_per_angstrom": 0.061, "relaxation_settled": true, "thickest_mixed_layer_angstrom": 8.2, "contact_atoms": 25, "contact_atoms_over_3.6_angstrom_from_the_semiconductors": 0, "structure_from_the_learned_potential": {"lattice_angstrom": [[4.01, 8.019, 0.0], [-8.019, 4.01, 0.0], [3.873, -5.294, 37.785]], "species": ["As", "As", "Eu", "As", "Eu", "Eu", "As", "As", "Eu", "Ga", "Ga", "Eu", "Eu", "Eu", "Ga", "Eu", "Ga", "As", "As", "As", "As", "As", "Ga", "Ga", "Ga", "Ga", "Ga", "Ga", "As", "As", "As", "As", "As", "Ga", "Ga", "Ga", "Ga", "Ga", "As", "As", "As", "As", "As", "Ga", "Ga", "Ga", "Ga", "Ga", "As", "As", "As", "As", "As", "Ga", "Ga", "Ga", "Ga", "Ga", "As", "As", "As", "As", "As", "Ga", "Ga", "Ga", "Ga", "Ga", "As", "As", "As", "As", "As", "Ga", "Ga", "Ga", "Ga", "Ga", "As", "As", "As", "As", "As", "Ga", "Eu", "Ga", "Ga", "Eu", "Eu", "Eu", "Eu", "As", "Ga", "Ga", "As", "Eu", "Eu", "Eu", "As", "As", "Eu", "Eu", "Eu", "Eu", "Eu", "As", "Eu", "Eu", "Eu", "Eu"], "cartesian_positions_angstrom": [[-1.478, 5.89, -17.891], [-3.995, 1.797, -16.841], [-1.335, 6.223, -14.743], [-4.459, 5.387, -14.101], [-3.767, 2.256, -13.73], [-7.599, 4.191, -13.805], [-0.718, 3.428, -13.522], [-2.641, 8.937, -13.275], [-5.702, 8.087, -13.196], [-5.256, 4.524, -11.804], [1.834, 7.734, -11.689], [-2.384, 6.08, -11.533], [-0.329, 2.272, -10.571], [-3.674, 10.125, -10.408], [1.125, 5.971, -10.034], [-0.078, 10.02, -9.954], [-5.219, 5.944, -9.866], [2.054, 8.058, -8.77], [-5.993, 7.991, -8.676], [-2.062, 8.078, -8.617], [-2.056, 3.873, -8.54], [-6.005, 4.001, -8.531], [-0.951, 5.962, -8.769], [0.086, 8.07, -7.145], [0.047, 3.877, -7.105], [-8.03, 4.02, -7.137], [-4.014, 8.031, -7.098], [-4.041, 4.042, -7.041], [-4.004, 2.01, -5.666], [-4.015, 6.043, -5.669], [-4.02, 10.037, -5.697], [-0.003, 1.95, -5.649], [0.009, 5.999, -5.753], [2.005, 6.015, -4.253], [-2.005, 2.005, -4.253], [-2.005, 6.015, -4.253], [-2.005, 10.024, -4.253], [-6.015, 6.015, -4.253], [2.005, 8.019, -2.835], [-2.005, 4.01, -2.835], [-2.005, 8.019, -2.835], [-6.015, 4.01, -2.835], [2.005, 4.01, -2.835], [-4.01, 8.019, -1.418], [4.01, 8.019, -1.418], [0.0, 4.01, -1.418], [0.0, 8.019, -1.418], [-4.01, 4.01, -1.418], [-4.01, 10.024, 0.0], [0.0, 2.005, 0.0], [0.0, 6.015, 0.0], [-4.01, 2.005, 0.0], [-4.01, 6.015, 0.0], [-2.005, 6.015, 1.418], [-2.005, 10.024, 1.418], [-6.015, 6.015, 1.418], [2.005, 6.015, 1.418], [-2.005, 2.005, 1.418], [-2.005, 8.019, 2.835], [-6.015, 4.01, 2.835], [2.005, 4.01, 2.835], [2.005, 8.019, 2.835], [-2.005, 4.01, 2.835], [0.0, 4.01, 4.253], [0.0, 8.019, 4.253], [-4.01, 4.01, 4.253], [-4.01, 8.019, 4.253], [0.0, 0.0, 4.253], [-0.027, 6.022, 5.674], [-3.997, 2.003, 5.687], [-3.983, 6.012, 5.641], [-3.99, 10.035, 5.701], [-0.005, 2.007, 5.681], [-1.969, 9.994, 7.12], [-5.972, 6.0, 7.036], [-2.009, 6.012, 7.105], [-1.988, 2.102, 7.137], [1.965, 6.067, 7.051], [-5.912, 4.077, 8.661], [-1.964, 7.917, 8.656], [-2.156, 4.112, 8.644], [2.0, 3.982, 8.502], [1.866, 8.048, 8.619], [-0.054, 1.158, 9.341], [-4.006, 10.085, 9.653], [-4.12, 6.922, 9.826], [-0.028, 3.62, 9.834], [-3.874, 2.007, 10.161], [-1.483, 6.372, 11.372], [-5.592, 4.705, 11.881], [3.059, 4.261, 13.287], [-2.456, 9.678, 12.2], [-0.177, 3.49, 12.299], [-2.547, 3.444, 13.051], [1.825, 1.438, 15.0], [2.941, 8.456, 13.806], [-3.274, 5.31, 15.598], [-1.876, 10.196, 15.102], [2.893, 6.073, 15.827], [-2.717, 2.26, 15.586], [0.12, 3.979, 15.368], [-3.035, 2.937, 18.512], [0.271, 0.912, 17.556], [0.404, 7.25, 17.277], [2.946, 3.985, 18.086], [-0.276, 4.301, 18.457], [-1.284, 9.687, 21.188], [3.138, 7.492, 20.832], [-2.502, 6.016, 20.328], [0.926, 3.568, 21.268]]}, "structure_relaxed_in_r2scan": {"lattice_angstrom": [[4.01, 8.019, 0.0], [-8.019, 4.01, 0.0], [3.55, -5.635, 36.628]], "species": ["As", "As", "Eu", "As", "Eu", "Eu", "As", "As", "Eu", "Ga", "Ga", "Eu", "Eu", "Eu", "Ga", "Eu", "Ga", "As", "As", "As", "As", "As", "Ga", "Ga", "Ga", "Ga", "Ga", "Ga", "As", "As", "As", "As", "As", "Ga", "Ga", "Ga", "Ga", "Ga", "As", "As", "As", "As", "As", "Ga", "Ga", "Ga", "Ga", "Ga", "As", "As", "As", "As", "As", "Ga", "Ga", "Ga", "Ga", "Ga", "As", "As", "As", "As", "As", "Ga", "Ga", "Ga", "Ga", "Ga", "As", "As", "As", "As", "As", "Ga", "Ga", "Ga", "Ga", "Ga", "As", "As", "As", "As", "As", "Ga", "Eu", "Ga", "Ga", "Eu", "Eu", "Eu", "Eu", "As", "Ga", "Ga", "As", "Eu", "Eu", "Eu", "As", "As", "Eu", "Eu", "Eu", "Eu", "Eu", "As", "Eu", "Eu", "Eu", "Eu"], "cartesian_positions_angstrom": [[-1.237, 6.078, -17.326], [-3.799, 1.938, -16.492], [-1.277, 6.223, -14.308], [-4.446, 5.379, -13.896], [-3.724, 2.328, -13.521], [-7.613, 4.342, -13.748], [-0.707, 3.368, -13.297], [-2.561, 8.871, -13.003], [-5.678, 8.13, -13.24], [-5.348, 4.397, -11.68], [1.613, 7.544, -12.365], [-2.592, 5.934, -11.386], [-0.449, 2.126, -10.536], [-3.639, 10.207, -10.454], [1.225, 6.173, -10.186], [-0.056, 9.887, -9.927], [-5.367, 5.977, -9.841], [2.064, 8.084, -8.635], [-6.035, 8.076, -8.692], [-2.074, 8.125, -8.581], [-2.058, 3.934, -8.613], [-6.024, 3.962, -8.518], [-0.908, 6.043, -8.933], [0.094, 8.058, -7.081], [0.019, 3.911, -7.136], [-8.023, 3.981, -7.088], [-4.053, 8.021, -7.121], [-4.037, 4.036, -7.08], [-4.002, 2.025, -5.654], [-4.017, 6.03, -5.679], [-4.02, 10.006, -5.667], [-0.004, 1.97, -5.66], [0.004, 5.986, -5.717], [2.005, 6.015, -4.253], [-2.005, 2.005, -4.253], [-2.005, 6.015, -4.253], [-2.005, 10.024, -4.253], [-6.015, 6.015, -4.253], [2.005, 8.019, -2.835], [-2.005, 4.01, -2.835], [-2.005, 8.019, -2.835], [-6.015, 4.01, -2.835], [2.005, 4.01, -2.835], [-4.01, 8.019, -1.418], [4.01, 8.019, -1.418], [0.0, 4.01, -1.418], [0.0, 8.019, -1.418], [-4.01, 4.01, -1.418], [-4.01, 10.024, 0.0], [0.0, 2.005, 0.0], [0.0, 6.015, 0.0], [-4.01, 2.005, 0.0], [-4.01, 6.015, 0.0], [-2.005, 6.015, 1.418], [-2.005, 10.024, 1.418], [-6.015, 6.015, 1.418], [2.005, 6.015, 1.418], [-2.005, 2.005, 1.418], [-2.005, 8.019, 2.835], [-6.015, 4.01, 2.835], [2.005, 4.01, 2.835], [2.005, 8.019, 2.835], [-2.005, 4.01, 2.835], [0.0, 4.01, 4.253], [0.0, 8.019, 4.253], [-4.01, 4.01, 4.253], [-4.01, 8.019, 4.253], [0.0, 0.0, 4.253], [-0.029, 6.032, 5.684], [-4.005, 2.006, 5.699], [-3.991, 6.018, 5.641], [-3.999, 10.046, 5.696], [-0.006, 2.004, 5.683], [-1.988, 10.042, 7.154], [-5.984, 5.963, 7.058], [-2.033, 6.052, 7.126], [-1.983, 2.043, 7.158], [1.97, 6.152, 7.075], [-5.96, 4.122, 8.712], [-2.011, 7.942, 8.709], [-2.221, 4.087, 8.573], [2.013, 4.026, 8.414], [1.893, 8.119, 8.694], [-0.099, 1.059, 10.008], [-4.029, 10.123, 9.594], [-4.197, 7.029, 9.886], [-0.056, 3.592, 9.58], [-4.024, 1.955, 10.134], [-1.627, 5.819, 11.196], [-5.479, 4.73, 11.83], [3.357, 4.067, 13.26], [-2.626, 9.945, 12.129], [-0.015, 2.95, 11.937], [-2.482, 3.217, 12.864], [2.178, 1.407, 14.885], [3.309, 8.168, 13.376], [-2.892, 5.15, 15.383], [-1.604, 10.182, 14.872], [3.279, 6.027, 15.677], [-2.487, 1.959, 15.257], [0.12, 3.661, 14.872], [-2.831, 2.715, 18.127], [0.263, 0.684, 17.026], [0.645, 7.15, 16.629], [2.854, 3.592, 17.376], [-0.346, 4.388, 17.811], [-1.492, 9.496, 20.267], [2.928, 7.185, 19.925], [-2.782, 5.722, 19.959], [0.854, 3.297, 20.46]]}}], "notes_on_the_results": {"notes": ["in cell 1 the two interfaces together are rich in the semiconductor's anions, as the search could choose among a face's endings and add atoms; a real contact with fewer to draw on could have another barrier", "in cell 1 none of the contact's atoms is clear of the semiconductor's, so the Fermi level is the reacted layer's, which needn't be a metal", "a thin film of so reactive a metal may not keep the strain whose energy is taken out of the interface energy, and that strain energy is worth under 0.01 J/m², or under 1% of the interface energy", "at electron barriers under 0.23 eV the Fermi level is inside r²SCAN's own conduction band, whose electrons may hold the barrier up", "in its cell the two crystals have mixed, so the interface isn't abrupt: the barrier there is that of the mixed layer found, and not of the contact's own crystal and face, and the interface energy includes the heat of that reaction, as far as this thin cell and short search let it go", "the search could add or remove atoms at the chemical potentials given, as if from a reservoir, and the interface energy includes what that gained; had the two crystals been their only source, with pure elements left over, the same cells would give −2.68 J/m², or less if those elements reacted in turn", "in cell 1 the thin contact has sheared, changed its structure or lost its order, as most atoms in its middle have left its crystal's sites, and the interface energy includes what that gained", "the learned potential has this contact's own cell up to 8% from r²SCAN's, so its choice of cells is less sure", "the calculated gap is 0.2 to 0.4 eV narrower than the measured one", "the learned potential has no spin; in r²SCAN the moments were started parallel, and some may have turned over; no other start was tried, though another order may lie lower, and the real crystal may be antiferromagnetic or nonmagnetic"]}, "run_times": ["structure search with the learned potential PET-MAD, 2 runs (110 to 130 atoms): 484 to 500 s each on 16 vCPUs (AMD EPYC, Intel Xeon).", "r²SCAN relaxation in our DFT code (110 atoms): 752 s on 16 vCPUs (AMD EPYC).", "r²SCAN single point in our DFT code (110 atoms): 2,054 s on 60 vCPUs (AMD EPYC).", "r²SCAN relaxation of the bulk contact, strained and unstrained, in our DFT code (1 atoms): 15 s on 4 vCPUs (AMD EPYC)."]}